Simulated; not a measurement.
{"formula": "C32H26CrN6S8", "space_group": "P-1", "property": "relaxed structure and formation energy", "method": {"name": "r²SCAN+rVV10", "program": "dft", "known_error": "On molecular and organic crystals with hydrogen in our tests, none with a Hubbard U, it put 14 formation energies 0.1 eV per atom below their measured enthalpies, and made volumes 5% too small, on average. Its competing phases and elements may have used any of our builds. Put on one zero, their energies agreed within 0.13 meV per atom in nine of ten, but about one magnetic run in fifty ended in another state."}, "notes": ["The hull is built from a list of measured and predicted phases of these elements, in the same method. Most of those were relaxed by a learned potential and then loosely by DFT, which in a few left the potential's cell as it was.", "In our tests the cohesive energies of 22 transition metals missed by 0.4 eV per atom on average, and a compound carries its elements' errors in proportion.", "The formation energy leaves out zero-point energy, which matters with so much hydrogen.", "The cohesive energy is relative to free atoms, and not to free molecules.", "An organic compound can lie far above the hull and still keep, since its bonds change only over high barriers.", "The groups are judged by their atoms' distances, and leave out bonds to metals.", "A label such as N1 counts that element's sites, in the structure's order.", "Our list of phases has no other structure of this formula, so none was compared.", "Without a U, the gap in r²SCAN+rVV10 of a compound with moments on an open d shell can be several times too narrow.", "r²SCAN+rVV10 can choose the wrong magnetic order, or give one to a crystal that really has none."], "caution": "Some of these results are doubtful; see the notes after them.", "structure": {"cell": {"a": 8.138, "b": 10.151, "c": 10.911, "alpha": 90.84, "beta": 90.72, "gamma": 74.12}, "sites": [["N", "2i", 0.0936, 0.1081, 0.8849], ["N", "2i", 0.165, 0.8176, 0.935], ["N", "2i", 0.1723, 0.0135, 0.1248], ["H", "2i", 0.0304, 0.2772, 0.0647], ["H", "2i", 0.0775, 0.1814, 0.3141], ["H", "2i", 0.0831, 0.3501, 0.3501], ["H", "2i", 0.0494, 0.9744, 0.632], ["H", "2i", 0.1318, 0.2244, 0.4646], ["H", "2i", 0.1531, 0.4952, 0.8677], ["H", "2i", 0.1383, 0.4664, 0.1883], ["H", "2i", 0.2048, 0.9969, 0.5273], ["H", "2i", 0.2596, 0.9645, 0.6825], ["H", "2i", 0.2484, 0.6659, 0.2238], ["H", "2i", 0.3337, 0.241, 0.1256], ["H", "2i", 0.3719, 0.8965, 0.9298], ["H", "2i", 0.4453, 0.3506, 0.8066], ["Cr", "1a", 0, 0, 0], ["C", "2i", 0.0497, 0.2607, 0.385], ["C", "2i", 0.1042, 0.7061, 0.9174], ["C", "2i", 0.1049, 0.1879, 0.8104], ["C", "2i", 0.1343, 0.7041, 0.581], ["C", "2i", 0.1837, 0.9397, 0.607], ["C", "2i", 0.2059, 0.5816, 0.8808], ["C", "2i", 0.2354, 0.7903, 0.579], ["C", "2i", 0.2855, 0.9904, 0.1971], ["C", "2i", 0.2733, 0.4546, 0.175], ["C", "2i", 0.3287, 0.8053, 0.9155], ["C", "2i", 0.3362, 0.5698, 0.1949], ["C", "2i", 0.3811, 0.5646, 0.8597], ["C", "2i", 0.3804, 0.3306, 0.1398], ["C", "2i", 0.4311, 0.5543, 0.5166], ["C", "2i", 0.4444, 0.6813, 0.8781], ["C", "2i", 0.4942, 0.4389, 0.8221], ["S", "2i", 0.1232, 0.2948, 0.7078], ["S", "2i", 0.2302, 0.5356, 0.5392], ["S", "2i", 0.4391, 0.9617, 0.2955], ["S", "2i", 0.4469, 0.7183, 0.5382]], "relaxed_in": "r²SCAN+rVV10", "before_relaxation": {"source": "a measured one from the Crystallography Open Database", "space_group": "P-1", "cell": {"a": 8.269, "b": 10.211, "c": 11.176, "alpha": 89.24, "beta": 88.11, "gamma": 74.23}, "sites": [["N", "2i", 0.0917, 0.1093, 0.8815], ["N", "2i", 0.1626, 0.819, 0.9354], ["N", "2i", 0.1701, 0.014, 0.1172], ["H", "2i", 0.0124, 0.2834, 0.067], ["H", "2i", 0.0682, 0.1698, 0.34], ["H", "2i", 0.0697, 0.3242, 0.348], ["H", "2i", 0.0834, 0.9711, 0.6251], ["H", "2i", 0.1055, 0.2296, 0.463], ["H", "2i", 0.1576, 0.5125, 0.8719], ["H", "2i", 0.1672, 0.4605, 0.1923], ["H", "2i", 0.2303, 0.9891, 0.5374], ["H", "2i", 0.266, 0.9525, 0.6739], ["H", "2i", 0.2717, 0.6485, 0.2207], ["H", "2i", 0.3473, 0.2545, 0.1314], ["H", "2i", 0.3652, 0.8804, 0.9245], ["H", "2i", 0.4501, 0.3663, 0.8104], ["Cr", "1a", 0, 0, 0], ["C", "2i", 0.0414, 0.2497, 0.3907], ["C", "2i", 0.1027, 0.7079, 0.9187], ["C", "2i", 0.1058, 0.1886, 0.8094], ["C", "2i", 0.1421, 0.711, 0.577], ["C", "2i", 0.2028, 0.9388, 0.6057], ["C", "2i", 0.2039, 0.5859, 0.8822], ["C", "2i", 0.2469, 0.7909, 0.5764], ["C", "2i", 0.2786, 0.9881, 0.1832], ["C", "2i", 0.2824, 0.4524, 0.179], ["C", "2i", 0.3241, 0.8042, 0.9141], ["C", "2i", 0.3457, 0.5654, 0.196], ["C", "2i", 0.3768, 0.5676, 0.8597], ["C", "2i", 0.3893, 0.33, 0.1429], ["C", "2i", 0.4337, 0.5553, 0.5155], ["C", "2i", 0.4396, 0.6816, 0.8768], ["C", "2i", 0.4898, 0.443, 0.8224], ["S", "2i", 0.1259, 0.2978, 0.7078], ["S", "2i", 0.2319, 0.5432, 0.5363], ["S", "2i", 0.4308, 0.9539, 0.2751], ["S", "2i", 0.4561, 0.715, 0.5373]]}}, "values": {"formation_energy_eV_per_atom": -0.005, "energy_above_hull_meV_per_atom": 215, "cohesive_energy_eV_per_atom": 5.0, "band_gap_eV": 0.41, "gap_is_direct": false, "least_direct_gap_eV": 1.11, "density_g_per_cm3": 1.54, "volume_Å3_per_atom": 11.87, "magnetic_order": "ferromagnetic", "kind_of_order_is_decided_in_this_method": false, "net_moment_μB_per_formula_unit": 2.0, "covalent_groups_of_non_metals_per_formula_unit": {"CNS": 4, "C9H7N": 2, "C10H12S4": 1}, "dimensions_of_bonding": 0, "is_polar": false, "nearest_neighbours_Å": {"H–C": 1.08, "N–C": 1.18, "C–C": 1.36, "C–S": 1.61, "N–Cr": 1.97}, "neighbours": {"N1 and N3": "1 C at 1.18 Å and 1 Cr at 1.97 Å (C–N–Cr 162 to 165°)", "N2": "2 C at 1.32 and 1.36 Å (119° apart) and 1 Cr at 2.09 Å", "H1, H2, H3, H4, H5, H6, H7, H8, H9, H10, H11, H12 and H13": "1 C at 1.08 to 1.09 Å", "Cr": "6 N (4 at 1.97 and 2 at 2.09 Å) [CrN₆ octahedron]", "C1 and C5": "3 H at 1.09 Å and 1 C at 1.49 Å", "C2 and C10": "1 H at 1.08 to 1.09 Å, 1 N at 1.32 to 1.36 Å and 1 C at 1.36 to 1.41 Å (N–C–C 123°)", "C3 and C8": "1 N at 1.18 Å and 1 S at 1.61 Å (N–C–S 179°)", "C4 and C7": "2 C at 1.36 to 1.49 Å (127° apart) and 1 S at 1.73 to 1.74 Å", "C6, C9, C11, C13 and C16": "1 H at 1.08 to 1.09 Å and 2 C at 1.36 to 1.41 Å (C–C–C 119 to 121°)", "C12 and C15": "3 C at 1.41 to 1.42 Å", "C14": "1 C at 1.39 Å and 2 S at 1.72 Å", "S1 and S3": "1 C at 1.61 Å", "S2 and S4": "2 C at 1.72 to 1.74 Å (96 to 97° apart)"}, "lowest_mixture_of_other_formulas": [{"formula": "C", "share_of_atoms": 0.431}, {"formula": "(NH4)2S", "space_group": "Fm-3m", "share_of_atoms": 0.32, "formation_energy_eV_per_atom": -0.377, "structure_is_from": "OQMD"}, {"formula": "(NH4)2S5", "space_group": "P2_1/c", "share_of_atoms": 0.18, "formation_energy_eV_per_atom": -0.3, "structure_is_from": "the Materials Project"}, {"formula": "CH4", "space_group": "I-43m", "share_of_atoms": 0.034, "formation_energy_eV_per_atom": -0.258, "structure_is_from": "the Materials Project"}, {"formula": "Cr2S3", "space_group": "R-3", "share_of_atoms": 0.034, "formation_energy_eV_per_atom": -1.059, "structure_is_from": "the Materials Project"}], "energy_above_that_mixture_meV_per_atom": 215}, "measured": ["Measured at 213 K: a = 8.269 Å, b = 10.211 Å, c = 11.176 Å, α = 89.24°, β = 88.11° and γ = 74.23° (Inorganic Chemistry, 2003; COD 4312479). The relaxed volume is 4.5% smaller. In the measured cell, the relaxed fractional coordinates put every atom but H within 0.26 Å of its measured place, and every H within 0.33 Å. A measured place of H is often rough, above all where it was found with X-rays, which hardly see H and put it too near the atom that it is bonded to. One C atom's nearest N in the measured crystal lies at 1.15 Å, and in the relaxed one those two lie 1.18 Å apart. Either the calculation or the measurement may be at fault, since published coordinates are often much less sure than the cell."], "notes_on_the_results": {"notes": ["DFT reaches this structure both by itself and after a learned potential has taken the relaxation's first steps. No distortion of lower symmetry was looked for, except any that an order of spins or orbitals brings, so the crystal may be unstable against one.", "The strongest bonds, judged by their lengths, form separate CrC₂₂N₆H₁₄S₄ and C₁₀H₁₂S₄ groups, and the shortest contact between those is H–H at 2.25 Å. Between atoms other than H it is C–C at 3.27 Å.", "The formation energy is relative to N₂ molecules, H₂ molecules, antiferromagnetic bcc Cr, graphite and orthorhombic S₈.", "The magnetic order is undecided, since the lowest states are too close to rank with confidence.", "The band gap runs from the top of the valence bands at the zone-boundary point k = (0.5, 0.5, 0) in the minority spin to the bottom of the conduction bands at Γ in the other. The least direct gap within one spin lies at Γ. Here k is in the reciprocal axes of the conventional cell."]}, "run_times": {"relaxation_and_ground_state": ["The learned potential PET-OMat, first guess at the structure, which DFT may not use (73 atoms): 50 s on 4 vCPUs (Intel Xeon).", "r²SCAN+rVV10 single point, 21 runs: from 18 s (73 atoms, 18 k-points, spin-polarised, light settings) to 2.3 min (73 atoms, 64 k-points, spin-polarised) on 16 vCPUs (Intel Xeon), summing to 17 min.", "r²SCAN+rVV10 relaxation, 6 runs (spin-polarised): from 73 s (73 atoms, 24 k-points, 2 steps) to 8.7 min (146 atoms, 32 k-points, 10 steps) on 16 vCPUs (Intel Xeon), summing to 20 min.", "r²SCAN+rVV10 single point with band energies, 2 runs (73 atoms, 64 k-points, spin-polarised): 2.6 min (bands at 106 k-points) and 2.7 min (bands at 29 k-points) on 16 vCPUs (Intel Xeon).", "Together these used 12 vCPU-hours."]}}